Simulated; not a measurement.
{"material": "amorphous Bi₆₃Pb₂₄Zn₁₃ oxide", "nominal_atomic_percent": {"Bi": 27.21, "O": 56.8, "Pb": 10.37, "Zn": 5.62}, "how_its_cells_were_made": "The learned potential PET-MAD-S 1.6 cooled 6 melts of about 102 atoms (starting temperature 4000 to 4400 K) at 88 to 97 K/ps, with its pressure corrected to DFT's, to 45% of their starting temperature, and then to 300 K in a few ps. VASP, in r²SCAN+rVV10 without spin, then relaxed each glass's atoms and volume at 0 K. Springs kept the hot anions from pairing. So fast a quench leaves more disorder than a real glass has, and the composition may really crystallise or unmix.", "cells": 6, "density": {"method": "The volume that VASP's r²SCAN+rVV10 gave after the learned potential's quench.", "known_error": "It was 4% from the measured density (root mean square) in 45 oxide glasses and dense films.", "caution": "Some of these results are doubtful; see the notes after them.", "g_per_cm3": 8.03, "notes_on_the_results": {"caution": ["In cell 1, 8.5% of the volume lies over 2.2 Å from any atom, where another cell of this glass has 2%. Such holes can put the density, the conductivity and the dielectric constants far under a dense film's."]}}, "thermal_conductivity": {"method": "Calculated by the harmonic theory of Allen and Feldman, in r²SCAN+rVV10 without spin, by our plane-wave PAW DFT code. That relaxed each cell's atoms again at its volume, to 0.003 eV/Å, and found its force constants by perturbation theory, at 500 eV and Γ. They were interpolated to 4×4×4 wavevectors, with the long-ranged forces of the Born charges. A mode's diffusivity sums its couplings to the others by the heat flux, and we gave that sum's delta function a Gaussian's standard deviation of 0.64 to 0.67 meV, which is four spacings of the lower half of the modes. The modes have Bose–Einstein statistics, and the structure is frozen at every temperature. Anharmonicity, the long free paths of sound waves, any electrons' heat and a film's interfaces are left out.", "known_error": "It usually reads low, and it failed its check on films. For about 55 bulk oxide glasses at room temperature, it gave a median 0.8 of the measured value, and 0.65 to 1.1 for eight in ten. About a quarter of those were measured as diffusivities, which we multiplied by our own heat capacities. For 19 oxide and nitride films the median was 0.8 too, but that range was 0.5 to 1.6, and it predicted the changes between one laboratory's films no better than assuming none. In–Zn and In–Ga–Zn oxides read 0.45 to 0.75, and no oxide of Hf or Zr could be checked. Other temperatures are nearly unchecked, and the cold values can be much lower still, as Si₃N₄'s was at 100 K.", "numerical_tests": "In tests on three to fourteen oxide cells each, other k-points, a higher cutoff or HSE06 moved the value at 300 K by under 2%. Twice the atoms moved Al₂O₃'s by 2%, and SiO₂'s by −1 ± 8%. VASP's force constants, with our own sum, agreed within 3% in two cells.", "cautions": ["Some of these results are doubtful; see the notes after them."], "at_300_k_w_per_m_k": 0.388, "its_standard_error_over_the_cells": 0.02, "by_cell_at_300_k_w_per_m_k": {"1": 0.355, "2": 0.388, "3": 0.408, "4": 0.453, "5": 0.36, "6": 0.362}, "thermal_diffusivity_at_300_k_mm2_per_s": 0.207, "by_temperature_w_per_m_k": {"100 K": 0.227, "150 K": 0.289, "200 K": 0.335, "250 K": 0.366, "300 K": 0.388, "400 K": 0.414, "500 K": 0.427, "600 K": 0.435}, "notes_on_the_results": {"cautions": ["In cells 4 and 5, some interpolated modes away from Γ are imaginary, and are left out."]}}, "minimum_thermal_conductivity": {"method": "Cahill and Pohl's formula, for comparison, with the speeds of sound from Voigt's averages of VASP's r²SCAN+rVV10 elastic constants. For those a learned potential proposed how the ions follow a strain.", "known_error": "For about 75 oxides and nitrides, the value at 300 K was a median 1.0 times the measured one, and 0.7 to 1.6 for eight in ten. Such cells' Young's moduli average about a fifth under the measured ones, so the speeds are probably a tenth low.", "longitudinal_and_transverse_speeds_km_per_s": [2.33, 1.26], "at_300_k_w_per_m_k": 0.37, "at_high_temperature_w_per_m_k": 0.38}, "thermodynamics": {"method": "Our harmonic sums over the same r²SCAN+rVV10 modes of our DFT code, at constant volume.", "known_error": "They weren't checked against measurements. They leave out anharmonicity, expansion, the glass transition and the configurational entropy.", "heat_capacity_j_per_g_k": {"100 K": 0.135, "150 K": 0.174, "200 K": 0.201, "250 K": 0.22, "300 K": 0.233, "400 K": 0.248, "500 K": 0.257, "600 K": 0.262}, "vibrational_entropy_at_300_k_j_per_k_and_mole_of_atoms": 30.9, "zero_point_energy_mev_per_atom": 47.2}, "vibrations": {"method": "Our sums over the same harmonic r²SCAN+rVV10 modes and Allen–Feldman diffusivities of our DFT code, with the cells pooled. A participation ratio is 1 where all atoms share a mode's energy equally.", "known_error": "They weren't checked against measurements. In four cells of various glasses, VASP's wavenumbers agreed within about 5 cm⁻¹ (root mean square). So small a cell describes the lowest band poorly, and overstates a localised mode's participation ratio.", "columns": ["per cent of the modes", "their mean diffusivity in mm²/s", "per cent of the conductivity at 300 K", "their mean participation ratio at Γ", "per cent of the infrared intensity at Γ, by the Born charges of every cell"], "by_wavenumber_per_cm": {"0 to 50": [10.5, 0.32, 19.1, 0.27, 0.6], "50 to 100": [17.4, 0.19, 18.6, 0.29, 2.4], "100 to 150": [12.7, 0.143, 10.0, 0.32, 4.4], "150 to 200": [9.0, 0.158, 7.6, 0.28, 6.6], "200 to 250": [6.9, 0.192, 6.9, 0.25, 10.3], "250 to 300": [6.0, 0.221, 6.5, 0.21, 13.1], "300 to 350": [5.6, 0.224, 5.8, 0.19, 11.1], "350 to 400": [5.9, 0.226, 5.8, 0.19, 12.4], "400 to 450": [6.3, 0.216, 5.6, 0.21, 11.5], "450 to 500": [5.8, 0.244, 5.3, 0.21, 11.4], "500 to 550": [5.2, 0.253, 4.5, 0.21, 7.2], "550 to 600": [4.4, 0.207, 2.9, 0.15, 5.2], "600 to 650": [3.6, 0.137, 1.4, 0.11, 3.1], "650 to 700": [0.7, 0.032, 0.1, 0.03, 0.7]}}, "dielectric_response": {"method": "Perturbation theory in r²SCAN+rVV10 by our DFT code, on a shifted 2×2×2 mesh, with the ions' part from the harmonic modes at Γ. One soft mode can dominate that part in a cell, so these are medians over every cell.", "known_error": "These weren't themselves checked against measurements. In 356 oxide cells both constants were a median 2% above those of a method in VASP, whose static constant erred by about 25% against measured oxides. That one was 1.6 to 1.8 times too high for five of nine films with much La or Zr, and only 0.4 to 0.6 of the four highest measured constants, those of Nb₂O₅, SrTa₂O₆, LaLuO₃ and a bismuth borate.", "electronic_dielectric_constant": 5.09, "static_dielectric_constant": 23.1, "mean_born_charges_e": {"Bi": 3.68, "O": -2.48, "Pb": 2.8, "Zn": 2.14}}, "run_times": ["r²SCAN+rVV10 relaxation, perturbation theory with a field and Allen–Feldman sums in our DFT code, 6 runs (97 to 104 atoms): 936 to 2,410 s each on 16 vCPUs (AMD EPYC)."]}